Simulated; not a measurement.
{"formula": "Na4Al3Ge3O12Cl", "space_group": "P-43n", "property": "refractive index and optical absorption", "method": {"name": "r²SCAN by independent particles, moved to HSE06's gap, without excitons, local fields, phonons or spin–orbit coupling", "program": "dft", "known_error": "In our tests on 54 crystals with direct gaps over 1.2 eV, it missed the refractive index measured below the gap by 3% on average, while Abbe numbers were about a quarter too high, and absorption near the edge was often only half the measured."}, "notes": ["The remaining notes are on the crystal's structure and ground state.", "The gap in r²SCAN is typically 20 to 30% too narrow, by our tests."], "structure": {"cell": {"a": 9.031}, "sites": [["Na", "8e", 0.1729, 0.1729, 0.1729], ["Al", "6c", 0.25, 0.5, 0], ["Ge", "6d", 0.25, 0, 0.5], ["O", "24i", 0.0746, 0.3572, 0.6434], ["Cl", "2a", 0, 0, 0]], "relaxed_in": "r²SCAN", "starting_structure": "a measured one from the Crystallography Open Database"}, "values": {"refractive_index_at_long_wavelengths": 1.52, "electronic_permittivity": 2.3, "refractive_index_at_589_nm": 1.53, "abbe_number": 56, "onset_of_direct_absorption_at_1_per_μm_eV": 6.32, "onset_above_band_gap_eV": 0.32, "onset_of_direct_absorption_at_10_per_μm_eV": 6.91, "direct_absorption_at_589_nm_per_μm": 0, "efficiency_of_an_ideal_solar_cell_0.5_μm_thick_by_direct_absorption_percent": 0.0}, "ground_state": {"method": "r²SCAN", "program": "dft", "energy_above_hull_meV_per_atom": 0, "magnetic_order": "none"}, "notes_on_the_results": {"notes": ["Every transition is moved up by 1.11 eV, which makes the least direct gap 6.00 eV, as in HSE06. That is also its band gap.", "The transition across r²SCAN's least direct gap, at Γ, is forbidden or nearly so: its Kane energy 2|p|²/m is under 0.01 eV. The first transition at that point whose mean Kane energy is 1 eV or more lies 0.31 eV higher.", "Direct absorption that is under 1 per μm, but can still matter in a thick piece, begins at the least direct gap of 6.00 eV.", "Up to 13 eV, the mean ε₂, smoothed by 0.1 eV, has peaks of 1.5 at 9.3 eV, 2.1 at 10.6 eV and 2.1 at 12.2 eV.", "The onsets share the error of HSE06's gap. In our tests on crystals other than halides to which it gave 4 to 6 eV, HSE06 missed 14 measured band gaps by 0.4 eV on average, nearly always too narrow, and 28 edges of absorption by as much, either way."]}, "run_times": {"this_property": ["HSE06 single point (46 atoms, 2×2×2 k-mesh): 20 s on 16 vCPUs (AMD EPYC).", "r²SCAN single point with independent-particle optics (46 atoms, 3×3×3 k-mesh, 316 bands, k·p interpolation between the k-points): 1.9 min on 4 vCPUs (AMD EPYC).", "r²SCAN single point with independent-particle optics (46 atoms, 3×3×3 k-mesh, 1 k-point for the optics, 92 empty bands): 49 s on 4 vCPUs (AMD EPYC).", "Together these used 16 vCPU-minutes."]}}